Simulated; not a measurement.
{"series": "the step X–H → bare X + H in a nearby bond (X is the site's own atom), at the dangling bonds in a stack of nitrided SiO₂ on 4H-SiC(11-20)", "what_changes": "the site", "about": "These values are gathered from the members' own records, and the series may have further members that aren't given here. A pair of members is compared in the methods that have both. The methods disagree on it if two put it in opposite orders, each by more than any stated margin, and it's otherwise too close to tell if one is within that margin. Signs are counted likewise. A percentage is null where the mean size is within the margin. Agreement between methods doesn't show that they're right.", "quantities": [{"quantity": "the barrier from the start, in eV", "methods_and_checks": ["Plane-wave PAW DFT, with waves that fade out about a cutoff of 510 eV and end at 561, the one k-point (¼, ¼, ¼) and 0.01 eV of Gaussian smearing. A learned potential proposed each route, and r²SCAN and HSE06 each relaxed its ends and its elastic band, unless a member's note says otherwise. The other hybrids are single points on HSE06's path, and the other functionals on r²SCAN's. Each member has its own lowest route, so the partner atoms can differ, as well as what the series changes. A route has a start and an end. Each is this route's own local minimum, with the reactants or the products side by side, and their lowest form can lie well under it. Against 10 measured activation energies of H₂'s reaction with dangling bonds and of the H's loss, with zero-point terms, HSE06 was 0.35 eV off on average (16% of their size). That missed our marks, but beat predicting no change between like cases. The others' mean misses were: HISS 0.36 eV (17%), r²SCAN 0.39 eV (18%). At the Si and Ge of a channel, its barriers counted from H₂ in the gas were on average 0.33 eV too low (21%), and its energies to free an H atom 0.48 eV too high (18%). Some of the measured barriers count from H₂ dissolved in the oxide, which could move that first error by 0.1 eV (6%) either way. Those are all in Si, SiGe, SiC or SiO₂, and no other material's, passivant's or step's energy was checked."], "members": [{"member": "a dangling bond on Si, backed by two C and one N, at H162, 0.6 Å into the 4H-SiC from interface 1, 4H-SiC(11-20) under nitrided SiO₂", "note": "In HSE06 and r²SCAN H252 ends on C144 alone, and not midway in a bond.", "HSE06": 3.25, "HISS": 3.5, "r²SCAN": 3.16, "RPBE": 3.04}, {"member": "a dangling bond on Si, backed by two C and one N, at H164, 0.6 Å into the 4H-SiC from interface 2, 4H-SiC(11-20) under nitrided SiO₂", "note": "In HSE06 and r²SCAN H252 ends on C20 alone, and not midway in a bond.", "HSE06": 3.2, "HISS": 3.45, "r²SCAN": 3.1, "RPBE": 2.96}], "agreement": {"margin": 0.05, "all methods": {"on_each_member's_sign": {"agree": 2, "disagree": 0}, "on_each_pair's_order": {"agree": 0, "disagree": 0, "too_close_to_tell": 1}}, "HISS against HSE06": {"on_each_member's_sign": {"agree": 2, "disagree": 0}, "on_each_pair's_order": {"agree": 0, "disagree": 0, "too_close_to_tell": 1}, "mean_difference": 0.25, "mean_absolute_difference_as_percent_of_the_mean_size": 7.8, "mean_absolute_difference_in_changes_between_members_as_percent_of_their_mean_size": null}, "r²SCAN against HSE06": {"on_each_member's_sign": {"agree": 2, "disagree": 0}, "on_each_pair's_order": {"agree": 0, "disagree": 0, "too_close_to_tell": 1}, "mean_difference": -0.095, "mean_absolute_difference_as_percent_of_the_mean_size": 2.9, "mean_absolute_difference_in_changes_between_members_as_percent_of_their_mean_size": null}, "RPBE against HSE06": {"on_each_member's_sign": {"agree": 2, "disagree": 0}, "on_each_pair's_order": {"agree": 0, "disagree": 0, "too_close_to_tell": 1}, "mean_difference": -0.225, "mean_absolute_difference_as_percent_of_the_mean_size": 7.0, "mean_absolute_difference_in_changes_between_members_as_percent_of_their_mean_size": null}}}, {"quantity": "the reverse barrier, in eV", "methods_and_checks": ["Plane-wave PAW DFT, with waves that fade out about a cutoff of 510 eV and end at 561, the one k-point (¼, ¼, ¼) and 0.01 eV of Gaussian smearing. A learned potential proposed each route, and r²SCAN and HSE06 each relaxed its ends and its elastic band, unless a member's note says otherwise. The other hybrids are single points on HSE06's path, and the other functionals on r²SCAN's. Each member has its own lowest route, so the partner atoms can differ, as well as what the series changes. A route has a start and an end. Each is this route's own local minimum, with the reactants or the products side by side, and their lowest form can lie well under it. Against 10 measured activation energies of H₂'s reaction with dangling bonds and of the H's loss, with zero-point terms, HSE06 was 0.35 eV off on average (16% of their size). That missed our marks, but beat predicting no change between like cases. The others' mean misses were: HISS 0.36 eV (17%), r²SCAN 0.39 eV (18%). At the Si and Ge of a channel, its barriers counted from H₂ in the gas were on average 0.33 eV too low (21%), and its energies to free an H atom 0.48 eV too high (18%). Some of the measured barriers count from H₂ dissolved in the oxide, which could move that first error by 0.1 eV (6%) either way. Those are all in Si, SiGe, SiC or SiO₂, and no other material's, passivant's or step's energy was checked."], "members": [{"member": "a dangling bond on Si, backed by two C and one N, at H162, 0.6 Å into the 4H-SiC from interface 1, 4H-SiC(11-20) under nitrided SiO₂", "note": "In HSE06 and r²SCAN H252 ends on C144 alone, and not midway in a bond.", "HSE06": 0.6, "HISS": 0.69, "r²SCAN": 0.52, "RPBE": 0.51}, {"member": "a dangling bond on Si, backed by two C and one N, at H164, 0.6 Å into the 4H-SiC from interface 2, 4H-SiC(11-20) under nitrided SiO₂", "note": "In HSE06 and r²SCAN H252 ends on C20 alone, and not midway in a bond.", "HSE06": 0.5, "HISS": 0.6, "r²SCAN": 0.42, "RPBE": 0.41}], "agreement": {"margin": 0.05, "all methods": {"on_each_member's_sign": {"agree": 2, "disagree": 0}, "on_each_pair's_order": {"agree": 1, "disagree": 0}}, "HISS against HSE06": {"on_each_member's_sign": {"agree": 2, "disagree": 0}, "on_each_pair's_order": {"agree": 1, "disagree": 0}, "mean_difference": 0.095, "mean_absolute_difference_as_percent_of_the_mean_size": 17.3, "mean_absolute_difference_in_changes_between_members_as_percent_of_their_mean_size": 10.0}, "r²SCAN against HSE06": {"on_each_member's_sign": {"agree": 2, "disagree": 0}, "on_each_pair's_order": {"agree": 1, "disagree": 0}, "mean_difference": -0.08, "mean_absolute_difference_as_percent_of_the_mean_size": 14.5, "mean_absolute_difference_in_changes_between_members_as_percent_of_their_mean_size": 0.0}, "RPBE against HSE06": {"on_each_member's_sign": {"agree": 2, "disagree": 0}, "on_each_pair's_order": {"agree": 1, "disagree": 0}, "mean_difference": -0.09, "mean_absolute_difference_as_percent_of_the_mean_size": 16.4, "mean_absolute_difference_in_changes_between_members_as_percent_of_their_mean_size": 0.0}}}, {"quantity": "the reaction energy, in eV", "methods_and_checks": ["Plane-wave PAW DFT, with waves that fade out about a cutoff of 510 eV and end at 561, the one k-point (¼, ¼, ¼) and 0.01 eV of Gaussian smearing. A learned potential proposed each route, and r²SCAN and HSE06 each relaxed its ends and its elastic band, unless a member's note says otherwise. The other hybrids are single points on HSE06's path, and the other functionals on r²SCAN's. Each member has its own lowest route, so the partner atoms can differ, as well as what the series changes. A route has a start and an end. Each is this route's own local minimum, with the reactants or the products side by side, and their lowest form can lie well under it. Against 10 measured activation energies of H₂'s reaction with dangling bonds and of the H's loss, with zero-point terms, HSE06 was 0.35 eV off on average (16% of their size). That missed our marks, but beat predicting no change between like cases. The others' mean misses were: HISS 0.36 eV (17%), r²SCAN 0.39 eV (18%). At the Si and Ge of a channel, its barriers counted from H₂ in the gas were on average 0.33 eV too low (21%), and its energies to free an H atom 0.48 eV too high (18%). Some of the measured barriers count from H₂ dissolved in the oxide, which could move that first error by 0.1 eV (6%) either way. Those are all in Si, SiGe, SiC or SiO₂, and no other material's, passivant's or step's energy was checked."], "members": [{"member": "a dangling bond on Si, backed by two C and one N, at H162, 0.6 Å into the 4H-SiC from interface 1, 4H-SiC(11-20) under nitrided SiO₂", "note": "In HSE06 and r²SCAN H252 ends on C144 alone, and not midway in a bond.", "HSE06": 2.66, "HISS": 2.81, "r²SCAN": 2.64, "RPBE": 2.53}, {"member": "a dangling bond on Si, backed by two C and one N, at H164, 0.6 Å into the 4H-SiC from interface 2, 4H-SiC(11-20) under nitrided SiO₂", "note": "In HSE06 and r²SCAN H252 ends on C20 alone, and not midway in a bond.", "HSE06": 2.7, "HISS": 2.85, "r²SCAN": 2.68, "RPBE": 2.54}], "agreement": {"margin": 0.05, "all methods": {"on_each_member's_sign": {"agree": 2, "disagree": 0}, "on_each_pair's_order": {"agree": 0, "disagree": 0, "too_close_to_tell": 1}}, "HISS against HSE06": {"on_each_member's_sign": {"agree": 2, "disagree": 0}, "on_each_pair's_order": {"agree": 0, "disagree": 0, "too_close_to_tell": 1}, "mean_difference": 0.15, "mean_absolute_difference_as_percent_of_the_mean_size": 5.6, "mean_absolute_difference_in_changes_between_members_as_percent_of_their_mean_size": null}, "r²SCAN against HSE06": {"on_each_member's_sign": {"agree": 2, "disagree": 0}, "on_each_pair's_order": {"agree": 0, "disagree": 0, "too_close_to_tell": 1}, "mean_difference": -0.02, "mean_absolute_difference_as_percent_of_the_mean_size": 0.7, "mean_absolute_difference_in_changes_between_members_as_percent_of_their_mean_size": null}, "RPBE against HSE06": {"on_each_member's_sign": {"agree": 2, "disagree": 0}, "on_each_pair's_order": {"agree": 0, "disagree": 0, "too_close_to_tell": 1}, "mean_difference": -0.145, "mean_absolute_difference_as_percent_of_the_mean_size": 5.4, "mean_absolute_difference_in_changes_between_members_as_percent_of_their_mean_size": null}}}, {"quantity": "the top's height over the separated reactants, with the site neutral, any molecule in the gas and any carrier at the band edge of 4H-SiC, in eV", "methods_and_checks": ["Plane-wave PAW DFT, with waves that fade out about a cutoff of 510 eV and end at 561, the one k-point (¼, ¼, ¼) and 0.01 eV of Gaussian smearing. A learned potential proposed each route, and r²SCAN and HSE06 each relaxed its ends and its elastic band, unless a member's note says otherwise. The other hybrids are single points on HSE06's path, and the other functionals on r²SCAN's. Each member has its own lowest route, so the partner atoms can differ, as well as what the series changes. A route has a start and an end. Each is this route's own local minimum, with the reactants or the products side by side, and their lowest form can lie well under it. Against 10 measured activation energies of H₂'s reaction with dangling bonds and of the H's loss, with zero-point terms, HSE06 was 0.35 eV off on average (16% of their size). That missed our marks, but beat predicting no change between like cases. The others' mean misses were: HISS 0.36 eV (17%), r²SCAN 0.39 eV (18%). At the Si and Ge of a channel, its barriers counted from H₂ in the gas were on average 0.33 eV too low (21%), and its energies to free an H atom 0.48 eV too high (18%). Some of the measured barriers count from H₂ dissolved in the oxide, which could move that first error by 0.1 eV (6%) either way. Those are all in Si, SiGe, SiC or SiO₂, and no other material's, passivant's or step's energy was checked."], "members": [{"member": "a dangling bond on Si, backed by two C and one N, at H162, 0.6 Å into the 4H-SiC from interface 1, 4H-SiC(11-20) under nitrided SiO₂", "note": "In HSE06 and r²SCAN H252 ends on C144 alone, and not midway in a bond.", "HSE06": 3.25, "HISS": 3.49, "r²SCAN": 3.16, "RPBE": 3.04}, {"member": "a dangling bond on Si, backed by two C and one N, at H164, 0.6 Å into the 4H-SiC from interface 2, 4H-SiC(11-20) under nitrided SiO₂", "note": "In HSE06 and r²SCAN H252 ends on C20 alone, and not midway in a bond.", "HSE06": 3.2, "HISS": 3.44, "r²SCAN": 3.1, "RPBE": 2.96}], "agreement": {"margin": 0.05, "all methods": {"on_each_member's_sign": {"agree": 2, "disagree": 0}, "on_each_pair's_order": {"agree": 0, "disagree": 0, "too_close_to_tell": 1}}, "HISS against HSE06": {"on_each_member's_sign": {"agree": 2, "disagree": 0}, "on_each_pair's_order": {"agree": 0, "disagree": 0, "too_close_to_tell": 1}, "mean_difference": 0.24, "mean_absolute_difference_as_percent_of_the_mean_size": 7.4, "mean_absolute_difference_in_changes_between_members_as_percent_of_their_mean_size": null}, "r²SCAN against HSE06": {"on_each_member's_sign": {"agree": 2, "disagree": 0}, "on_each_pair's_order": {"agree": 0, "disagree": 0, "too_close_to_tell": 1}, "mean_difference": -0.095, "mean_absolute_difference_as_percent_of_the_mean_size": 2.9, "mean_absolute_difference_in_changes_between_members_as_percent_of_their_mean_size": null}, "RPBE against HSE06": {"on_each_member's_sign": {"agree": 2, "disagree": 0}, "on_each_pair's_order": {"agree": 0, "disagree": 0, "too_close_to_tell": 1}, "mean_difference": -0.225, "mean_absolute_difference_as_percent_of_the_mean_size": 7.0, "mean_absolute_difference_in_changes_between_members_as_percent_of_their_mean_size": null}}}]}